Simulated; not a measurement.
{"formula": "Ti2Te", "space_group": "Cmcm", "property": "orbital make-up of the electronic states", "method": {"name": "r²SCAN, with Löwdin's projections of the states", "program": "our DFT code", "known_error": "In our tests on 61 crystals, our DFT code and VASP agreed within 0.05 eV on a centre and 1 point on a share nine times in ten, but another choice of orbitals often changes a share by 10 to 60% of itself, and typically moves a centre by 0.1 eV, or by 0.3 for an early metal's d and 0.7 for a metal's p."}, "notes": ["Our DFT code projects the states on free atoms' orbitals, made orthogonal by Löwdin's method, and our own script averages over energy, so counts and shares are approximate.", "A shell's centre is the mean energy of the middle 80% of its filled states, over all its element's atoms, and its marks are the means around their 10% and 90% points. Its count includes its share of the bonds, so a formally empty shell has one too.", "Energies are from the Fermi level, and states are counted down to −17 eV. A shell may have gaps between its marks, so its centre is a mean and needn't be a level. Weight in a distant band can pull a mark far out, and the centre too.", "Densities of states are of both spins, and are converged to about 5%, except beside narrow peaks and in dips. Those at the Fermi level are averaged over about 0.1 eV, so beside a steep edge they take in its tail.", "The rest of the states lies in shells that aren't named, such as most elements' outer s, or in no orbital, as between the atoms. Most metals' empty p shells aren't projected on, so their neighbours' counts and shares take in part of that weight.", "These states are calculated without spin–orbit coupling, which would split Te 5p."], "caution": "The crystal's structure or ground state is in some doubt; see the notes after the results.", "values": {"filled_shells": {"Ti 3d": {"electrons_per_atom": 3.1, "centre_eV": -1.48, "lower_mark_eV": -5.1, "upper_mark_eV": -0.3}, "Te 5s": {"electrons_per_atom": 1.7, "centre_eV": -13.2, "lower_mark_eV": -14.0, "upper_mark_eV": -10.5}, "Te 5p": {"electrons_per_atom": 4.3, "centre_eV": -5.14, "lower_mark_eV": -6.8, "upper_mark_eV": -3.1}}, "states_at_the_fermi_level_per_eV_per_atom": 0.6, "mean_states_per_eV_per_atom_in_ranges_from_the_fermi_level": {"−1.5 to 0 eV": 1.0, "−0.3 to 0 eV": 0.88, "0 to 0.3 eV": 0.62, "0 to 1.5 eV": 1.04}, "shares_at_the_fermi_level_percent": {"Ti 3d": 86, "Te 5p": 3, "Te 5s": 1, "the rest": 10}, "states_at_the_fermi_level_per_eV_per_atom_of_its_element": {"Ti 3d": 0.78, "Te 5s": 0.012, "Te 5p": 0.053}}, "structure": {"cell": {"a": 3.577, "b": 13.461, "c": 4.545}, "sites": [["Ti", "4c", 0, 0.0692, 0.25], ["Ti", "4c", 0, 0.7377, 0.25], ["Te", "4c", 0, 0.3987, 0.25]], "relaxed_in": "r²SCAN", "starting_structure": "a calculated one from the Open Quantum Materials Database"}, "ground_state": {"method": "r²SCAN", "program": "our DFT code", "energy_above_hull_meV_per_atom": 145, "magnetic_order": "none"}, "notes_on_the_results": {"notes": ["Within 1.5 eV of the Fermi level the density of states, per eV and atom and averaged over about 0.1 eV, is highest (1.44) at +1.05 eV. Within 1.5 eV of the Fermi level it is lowest (0.59) at +0.05 eV.", "The remaining notes are on the crystal's structure and ground state.", "Another structure of this formula, one built by analogy with a form of Hf₂Te, in space group C2/m, lies 112 meV per atom below the crystal."]}, "run_times": {"this_property": ["Our DFT code, r²SCAN single point with density of states (6 atoms, 800 k-points, 5,415-point k-mesh for the density of states): 32 s on 16 vCPUs (Intel Xeon)."]}}